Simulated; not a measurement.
{"formula": "Mn3In2Cl8", "space_group": "C2/m", "property": "orbital make-up of the electronic states", "method": {"name": "r²SCAN+U+rVV10 (U = 1.7 eV on Mn), with Löwdin's projections of the states", "program": "our DFT code", "known_error": "In our tests on eleven compounds of Cr to Ni, VASP's U, which acts on other orbitals than our DFT code's, gave the d states 1 to 9 points more of the valence edge, in one made the lowest empty state another band's, and moved the d states' centre up by up to 0.4 eV and the anion's p down by up to 0.6 in the five where those were compared, while another choice of orbitals often changes a share by 10 to 60% of itself."}, "notes": ["Our DFT code projects the states on free atoms' orbitals, made orthogonal by Löwdin's method, and our own script averages over energy, so counts and shares are approximate.", "A shell's centre is the mean energy of the middle 80% of its filled states, over all its element's atoms, and its marks are the means around their 10% and 90% points. Its count includes its share of the bonds, so a formally empty shell has one too.", "Energies are from the valence-band top, and states are counted down to −12 eV, or −17 for In 5s, In 5p and Cl 3p. A shell may have gaps between its marks, so its centre is a mean and needn't be a level. Weight in a distant band can pull a mark far out, and the centre too.", "The U lowers the filled states of the shell that it acts on and raises the empty ones, so these figures depend on its size.", "The shares of the highest filled and the lowest empty state are means over any states that are degenerate with them. Those within 0.3 eV can differ, since a flatter band nearby can outweigh that state.", "The rest of the states lies in shells that aren't named, such as most elements' outer s, or in no orbital, as between the atoms. Most metals' empty p shells aren't projected on, so their neighbours' counts and shares take in part of that weight.", "These states are calculated without spin–orbit coupling, which would split In 5p.", "The remaining notes are on the crystal's structure and ground state.", "In our tests on five chlorides and bromides, the gap in r²SCAN with a U was up to 1.5 eV too narrow.", "r²SCAN+U+rVV10 can choose the wrong magnetic order, or give one to a crystal that really has none."], "structure": {"cell": {"a": 15.397, "b": 7.456, "c": 6.481, "beta": 107.14}, "sites": [["Mn", "2a", 0, 0, 0], ["Mn", "4h", 0, 0.2587, 0.5], ["In", "4i", 0.2745, 0, 0.8404], ["Cl", "4i", 0.0953, 0, 0.3982], ["Cl", "4i", 0.3955, 0, 0.5558], ["Cl", "8j", 0.0935, 0.2376, 0.8908]], "relaxed_in": "r²SCAN+U+rVV10 (U = 1.7 eV on Mn)", "starting_structure": "a calculated one from the Alexandria database"}, "values": {"filled_shells": {"Mn 3d": {"electrons_per_atom": 5.2, "centre_eV": -3.31, "lower_mark_eV": -4.7, "upper_mark_eV": -1.2}, "In 5s": {"electrons_per_atom": 1.9, "centre_eV": -1.92, "lower_mark_eV": -4.9, "upper_mark_eV": -0.2}, "In 5p": {"electrons_per_atom": 0.7, "centre_eV": null, "lower_mark_eV": null, "upper_mark_eV": -1.4}, "Cl 3p": {"electrons_per_atom": 5.6, "centre_eV": -3.0, "lower_mark_eV": -4.7, "upper_mark_eV": -1.3}}, "shares_within_0.3_eV_of_the_valence_band_top_percent": {"Cl 3p": 45, "In 5s": 42, "Mn 3d": 10, "In 5p": 2, "the rest": 2}, "shares_within_0.3_eV_of_the_conduction_band_bottom_percent": {"In 5p": 49, "Mn 3d": 36, "Cl 3p": 4, "the rest": 10}, "shares_of_the_highest_filled_state_percent": {"Cl 3p": 49, "In 5s": 38, "Mn 3d": 10, "In 5p": 2, "the rest": 1}, "shares_of_the_lowest_empty_state_percent": {"In 5p": 59, "Mn 3d": 28, "Cl 3p": 5, "the rest": 9}}, "ground_state": {"method": "r²SCAN+U+rVV10", "program": "our DFT code", "energy_above_hull_meV_per_atom": 38, "magnetic_order": "antiferromagnetic"}, "notes_on_the_results": {"notes": ["Part of In 5p lies far down, among the s bands, which pull its lower mark down to −15.2 eV, and can pull its centre too, which comes out at −5.53 eV, so neither is given as a value."]}, "run_times": {"this_property": ["Our DFT code, r²SCAN+U+rVV10 single point with density of states (26 atoms, 36 k-points, 315-point k-mesh for the density of states, spin-polarised): 1.9 min on 16 vCPUs (AMD EPYC)."]}}